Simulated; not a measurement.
{"formula": "HfO2", "crystal": "monoclinic HfO2", "space_group": "P2_1/c", "property": "how much a point defect lowers the lattice thermal conductivity", "of": {"defect": "Li between the atoms", "charge": 1, "unpaired_electrons": 0, "masses_amu": {"Li": 6.9}, "1e20_per_cm3_as_percent_of_the_atoms": 0.11}, "series": ["Defects between the atoms in monoclinic HfO2, at a charge of +1, as scatterers of heat", "Li between the atoms in monoclinic HfO2, at each charge, as a scatterer of heat", "Li between the atoms in different crystals, at a charge of +1, as a scatterer of heat"], "method": {"programs": "VASP 6.6.1 for the forces, phono3py 4.13 for three-phonon scattering and the Boltzmann equation, FourPhonon 1.3 for four-phonon scattering, and our own scripts for the sum over the three lowest branches, isotope scattering (by Tamura's formula), relaxations, force constants and T-matrix", "steps": ["The defect's spin and starting structure were taken from a separate search of ours in VASP, among several structures.", "It was relaxed in r²SCAN in supercells of 72 and 144 sites, and from r²SCAN's structure in HSE06 and in PBEsol in 72, each at that method's own lattice constants, in a uniform background charge. Its distances and stretching constants are given for the large supercell in r²SCAN, and for the small one in the other two.", "In each of those, force constants were calculated for the guest and its first neighbours, and for any far-moved or spin-bearing atoms and their neighbours, by moves of ±0.02 Å, with symmetry used for equivalent atoms. In r²SCAN's small supercell that was done for the nearest 17 atoms, out to about the second neighbours, and every method takes the outer ones' part from there. HSE06 and PBEsol take the change from the small supercell to the large one from r²SCAN. Further out, to about 9 Å, the change in the force constants comes from the defect's strain and the pure crystal's third-order constants.", "Each phonon's rate of scattering is the T-matrix's, which holds to all orders for one defect in an endless crystal (after Mingo and others, 2010). It's averaged over the defect's orientations, multiplied by the concentration, and added to the phonon's other rates. A rate that is given for a frequency is a weighted mean over the phonons within about 12% of it, each scaled to it as the fourth power (or within about 20% and as the square, for the pure crystal's). So near a sharp resonance it can be far from the rate at that very frequency. Mass and bonds interfere, so their separate parts don't add up to the whole. A resonance here is a frequency at which one scattering channel's phase shift rises through an odd multiple of π/2, where that channel scatters as strongly as it can. It may be sharp or very broad, and is counted only if the shift goes on by at least 0.1π before it falls back. The shifts are found with the crystal's spectrum smoothed over about 0.2% of its highest frequency, so a resonance that needs a sharper feature of that spectrum, such as a flat band's edge, isn't counted. In 200 tests on coarser grids of frequencies and wavevectors, 96% gave the same result within 3%. In the others the lowest resonance moved by up to 60%, or was found on only one grid.", "The pure crystal was relaxed in each method, at 0 K and with no thermal expansion. HSE06's was relaxed in r²SCAN with the hybrid's change in the forces and stress added, as found in a supercell of 72 atoms.", "Its harmonic force constants come from moving each atom by ±0.02 Å, in r²SCAN in a supercell of 144 atoms. HSE06's and PBEsol's are those, plus the method's own difference from r²SCAN in 72 atoms. Each supercell has one k-point, away from Γ, and a cutoff of 420 eV. The dipoles' long-range part has VASP's Born charges in PBEsol, and the electronic permittivity in r²SCAN from our DFT code. It's multiplied by 1.03 in HSE06 and 0.92 in PBEsol, as fitted to their distant force constants.", "Its third- and fourth-order constants were fitted to the forces in small, randomly shaken supercells, in r²SCAN and in PBEsol. HSE06 has no fit of its own. It takes r²SCAN's, with the third order multiplied by 1.02, the ratio of the two methods' cubic forces in one shaken supercell.", "The conductivity is the lattice's alone, with three-phonon, four-phonon and natural isotope scattering, and is a mean over directions unless one is named. Relaxation times were summed over a mesh of 2,197 wavevectors, except in the three lowest branches, which our own script summed over 6,000 distinct ones that crowd towards Γ. There the three- and four-phonon rates are interpolated, with the three-phonon ones near Γ calculated on meshes two and four times as fine. For longer waves than were calculated, both are taken to fall as the square of the frequency. What the full solution of the Boltzmann equation adds to the relaxation times' result was taken from a mesh of 125 wavevectors, and the tunnelling between branches was added."], "known_error": "This method missed our pass mark against measurements at 300 K. For 11 impurities that give few free carriers, r²SCAN's added thermal resistivity is typically off by a factor of 1.6, either way, where the mark was 1.5. The worst three are off by 2.5 to 3, and the conductivity itself typically by 22%. Of 21 pairs of their samples that differ clearly, 15 are in the right order. A twelfth impurity gave no result. No oxide or interstitial is in that check. It's much worse for dopants that give free carriers. For five in Si, 3C-SiC and GaN, the measured added resistivity is typically four times r²SCAN's, and can be far more, probably because the carriers' own scattering is left out. So these values aren't those of a crystal with that many free carriers. The change in the force constants is cut off beyond the nearest atoms, in every method alike. Against r²SCAN's own forces for a frozen sound wave, on ten dopants, that put the bonds' part of the scattering off by about 10% in the middle of the acoustic band, and by a typical factor of 1.5 (2.7 at worst) at the lowest frequencies tested, either way. Against published calculations of 12 defects, r²SCAN's added resistivity is within 40% for nine. For three shallow dopants it's about two to four times smaller than theirs, which we haven't explained."}, "results": {"r²SCAN": {"mean_conductivity_at_300_K_without_free_carriers_W_per_m_K": {"pure": 13.1, "1e17 per cm³": 13.1, "1e18 per cm³": 13.1, "1e19 per cm³": 12.9, "1e20 per cm³": 12.0, "1e21 per cm³": 8.3}, "defects_per_cm3_that_lower_it_by": {"a tenth": 1.2e+20, "half": "over 1e21"}, "with_1e20_defects_per_cm3": {"fall_at_300_K_percent": 8.4, "added_thermal_resistivity_at_300_K_m_K_per_kW": 7.0, "conductivity_at_300_K_with_part_of_the_scattering_W_per_m_K": {"the change of the bonds alone, as if the guest had no mass": 12.1}, "other_conductivities_W_per_m_K": {"along a, at 300 K": {"pure": 13.1, "with_defects": 12.1}, "along b, at 300 K": {"pure": 14.9, "with_defects": 13.5}, "across a and b, at 300 K": {"pure": 11.2, "with_defects": 10.4}, "at 200 K": {"pure": 21.7, "with_defects": 18.7}, "at 400 K": {"pure": 9.51, "with_defects": 8.95}, "at 600 K": {"pure": 6.32, "with_defects": 6.1}, "with boundaries that limit free paths to 20 nm, at 300 K": {"pure": 5.41, "with_defects": 4.99}, "with boundaries that limit free paths to 100 nm, at 300 K": {"pure": 8.42, "with_defects": 7.63}, "with boundaries that limit free paths to 1000 nm, at 300 K": {"pure": 11.4, "with_defects": 10.3}}, "below_which_half_of_the_heat_is_carried_by_relaxation_times_at_300_K": {"frequency_THz": {"pure": 2.3}, "free_path_nm": {"pure": 41}}, "mean_scattering_rates_of_phonons_at_300_K_per_ns": {"1.5 THz": {"by_the_defects": 0.86, "by_their_bonds_alone": 0.87, "in_the_pure_crystal": 40}, "2 THz": {"by_the_defects": 3.0, "by_their_bonds_alone": 2.8, "in_the_pure_crystal": 61}, "3 THz": {"by_the_defects": 34, "by_their_bonds_alone": 27, "in_the_pure_crystal": 120}, "4 THz": {"by_the_defects": 37, "by_their_bonds_alone": 34, "in_the_pure_crystal": 180}, "6 THz": {"by_the_defects": 67, "by_their_bonds_alone": 61, "in_the_pure_crystal": 330}, "8 THz": {"by_the_defects": 76, "by_their_bonds_alone": 66, "in_the_pure_crystal": 670}}}, "lowest_resonance": {"frequency_THz": 5.7}, "the_guest's_neighbours": [{"to": "1 O", "distance_Å": 1.81, "stretching_constant_eV_per_Å2": 4.6}, {"to": "1 O", "distance_Å": 1.87, "stretching_constant_eV_per_Å2": 3.1}, {"to": "1 O", "distance_Å": 2.06, "stretching_constant_eV_per_Å2": 0.2}, {"to": "1 O", "distance_Å": 2.09, "stretching_constant_eV_per_Å2": -0.2}, {"to": "1 O", "distance_Å": 2.16, "stretching_constant_eV_per_Å2": -0.6}, {"to": "1 Hf", "distance_Å": 2.41, "stretching_constant_eV_per_Å2": 5.9}, {"to": "1 Hf", "distance_Å": 2.58, "stretching_constant_eV_per_Å2": 4.4}], "principal_stiffnesses_against_moving_that_atom_alone_eV_per_Å2": {"Li": [1.8, 7.0, 13.5]}}, "HSE06": {"mean_conductivity_at_300_K_without_free_carriers_W_per_m_K": {"pure": 13.0, "1e17 per cm³": 13.0, "1e18 per cm³": 13.0, "1e19 per cm³": 12.9, "1e20 per cm³": 11.8, "1e21 per cm³": 8.08}, "defects_per_cm3_that_lower_it_by": {"a tenth": 1.1e+20, "half": "over 1e21"}, "with_1e20_defects_per_cm3": {"fall_at_300_K_percent": 9.4, "added_thermal_resistivity_at_300_K_m_K_per_kW": 8.0, "conductivity_at_300_K_with_part_of_the_scattering_W_per_m_K": {"the change of the bonds alone, as if the guest had no mass": 12.0}, "other_conductivities_W_per_m_K": {"along a, at 300 K": {"pure": 13.2, "with_defects": 12.0}, "along b, at 300 K": {"pure": 14.6, "with_defects": 13.0}, "across a and b, at 300 K": {"pure": 11.4, "with_defects": 10.4}, "at 200 K": {"pure": 21.7, "with_defects": 18.3}, "at 400 K": {"pure": 9.49, "with_defects": 8.86}, "at 600 K": {"pure": 6.31, "with_defects": 6.07}, "with boundaries that limit free paths to 20 nm, at 300 K": {"pure": 5.4, "with_defects": 4.96}, "with boundaries that limit free paths to 100 nm, at 300 K": {"pure": 8.4, "with_defects": 7.52}, "with boundaries that limit free paths to 1000 nm, at 300 K": {"pure": 11.3, "with_defects": 10.2}}, "below_which_half_of_the_heat_is_carried_by_relaxation_times_at_300_K": {"frequency_THz": {"pure": 2.3}, "free_path_nm": {"pure": 41}}, "mean_scattering_rates_of_phonons_at_300_K_per_ns": {"1.5 THz": {"by_the_defects": 0.82, "by_their_bonds_alone": 0.81, "in_the_pure_crystal": 40}, "2 THz": {"by_the_defects": 3.6, "by_their_bonds_alone": 3.1, "in_the_pure_crystal": 61}, "3 THz": {"by_the_defects": 38, "by_their_bonds_alone": 31, "in_the_pure_crystal": 120}, "4 THz": {"by_the_defects": 37, "by_their_bonds_alone": 34, "in_the_pure_crystal": 190}, "6 THz": {"by_the_defects": 66, "by_their_bonds_alone": 60, "in_the_pure_crystal": 330}, "8 THz": {"by_the_defects": 74, "by_their_bonds_alone": 62, "in_the_pure_crystal": 670}}}, "lowest_resonance": {"frequency_THz": 8.1}, "the_guest's_neighbours": [{"to": "1 O", "distance_Å": 1.8, "stretching_constant_eV_per_Å2": 4.7}, {"to": "1 O", "distance_Å": 1.86, "stretching_constant_eV_per_Å2": 2.9}, {"to": "1 O", "distance_Å": 2.06, "stretching_constant_eV_per_Å2": 0.0}, {"to": "2 O", "distance_Å": 2.13, "stretching_constant_eV_per_Å2": -0.6}, {"to": "1 Hf", "distance_Å": 2.41, "stretching_constant_eV_per_Å2": 5.9}, {"to": "1 Hf", "distance_Å": 2.57, "stretching_constant_eV_per_Å2": 4.6}], "principal_stiffnesses_against_moving_that_atom_alone_eV_per_Å2": {"Li": [1.6, 6.9, 13.5]}}, "PBEsol": {"mean_conductivity_at_300_K_without_free_carriers_W_per_m_K": {"pure": 13.2, "1e17 per cm³": 13.2, "1e18 per cm³": 13.2, "1e19 per cm³": 13.1, "1e20 per cm³": 12.1, "1e21 per cm³": 8.4}, "defects_per_cm3_that_lower_it_by": {"a tenth": 1.3e+20, "half": "over 1e21"}, "with_1e20_defects_per_cm3": {"fall_at_300_K_percent": 8.3, "added_thermal_resistivity_at_300_K_m_K_per_kW": 6.9, "conductivity_at_300_K_with_part_of_the_scattering_W_per_m_K": {"the change of the bonds alone, as if the guest had no mass": 12.3}, "other_conductivities_W_per_m_K": {"along a, at 300 K": {"pure": 13.0, "with_defects": 12.0}, "along b, at 300 K": {"pure": 15.4, "with_defects": 14.0}, "across a and b, at 300 K": {"pure": 11.3, "with_defects": 10.4}, "at 200 K": {"pure": 22.2, "with_defects": 19.1}, "at 400 K": {"pure": 9.56, "with_defects": 9.01}, "at 600 K": {"pure": 6.33, "with_defects": 6.11}, "with boundaries that limit free paths to 20 nm, at 300 K": {"pure": 5.37, "with_defects": 4.96}, "with boundaries that limit free paths to 100 nm, at 300 K": {"pure": 8.44, "with_defects": 7.65}, "with boundaries that limit free paths to 1000 nm, at 300 K": {"pure": 11.4, "with_defects": 10.4}}, "below_which_half_of_the_heat_is_carried_by_relaxation_times_at_300_K": {"frequency_THz": {"pure": 2.3}, "free_path_nm": {"pure": 42}}, "mean_scattering_rates_of_phonons_at_300_K_per_ns": {"1.5 THz": {"by_the_defects": 0.93, "by_their_bonds_alone": 0.93, "in_the_pure_crystal": 40}, "2 THz": {"by_the_defects": 3.2, "by_their_bonds_alone": 3.0, "in_the_pure_crystal": 60}, "3 THz": {"by_the_defects": 31, "by_their_bonds_alone": 25, "in_the_pure_crystal": 120}, "4 THz": {"by_the_defects": 36, "by_their_bonds_alone": 33, "in_the_pure_crystal": 180}, "6 THz": {"by_the_defects": 64, "by_their_bonds_alone": 58, "in_the_pure_crystal": 320}, "8 THz": {"by_the_defects": 85, "by_their_bonds_alone": 73, "in_the_pure_crystal": 670}}}, "lowest_resonance": {"frequency_THz": 5.6}, "the_guest's_neighbours": [{"to": "1 O", "distance_Å": 1.81, "stretching_constant_eV_per_Å2": 4.4}, {"to": "1 O", "distance_Å": 1.86, "stretching_constant_eV_per_Å2": 3.1}, {"to": "1 O", "distance_Å": 2.05, "stretching_constant_eV_per_Å2": 0.3}, {"to": "1 O", "distance_Å": 2.08, "stretching_constant_eV_per_Å2": -0.1}, {"to": "1 O", "distance_Å": 2.2, "stretching_constant_eV_per_Å2": -0.7}, {"to": "1 Hf", "distance_Å": 2.41, "stretching_constant_eV_per_Å2": 5.7}, {"to": "1 Hf", "distance_Å": 2.57, "stretching_constant_eV_per_Å2": 4.4}], "principal_stiffnesses_against_moving_that_atom_alone_eV_per_Å2": {"Li": [1.8, 6.9, 13.0]}}}, "agreement": "At 300 K, 1e20 of these defects per cm³ lower the mean conductivity by 8.4% in r²SCAN, 9.4% in HSE06 and 8.3% in PBEsol. So the methods agree closely on the added resistivity, whose largest value is 1.16 times the smallest. The lowest resonance is at 5.7 THz in r²SCAN, 8.1 THz in HSE06 and 5.6 THz in PBEsol.", "structure": {"host": {"cell_in_Å": {"r²SCAN": {"a": 5.09, "b": 5.158, "c": 5.266, "β": 99.473}, "HSE06": {"a": 5.091, "b": 5.147, "c": 5.263, "β": 99.523}, "PBEsol": {"a": 5.075, "b": 5.156, "c": 5.243, "β": 99.625}}, "sites_in_r²SCAN": [["Hf", "4e", 0.2237, 0.0417, 0.2922], ["O", "4e", 0.0523, 0.7422, 0.5209], ["O", "4e", 0.4295, 0.1655, 0.6568]], "starting_structure": "a measured one from the Crystallography Open Database"}, "the_guest's_place_in_r²SCAN_as_fractions_of_the_cell": [0.588, 0.052, 0.046], "nearby_atoms_in_r²SCAN_in_Å_from_the_guest_with_x_along_a_and_y_in_the_plane_of_a_and_b": [["Li", 0.0, 0.0, 0.0], ["O", -0.92, 1.44, 0.6], ["O", -0.35, -1.06, 1.49], ["O", 1.81, 0.92, -0.35], ["O", -0.44, 0.55, -1.96], ["O", 0.09, -1.9, -1.02], ["Hf", 1.38, -0.53, -1.9], ["Hf", -2.19, -0.05, 1.35], ["Hf", 0.82, 2.57, 0.86], ["O", 1.45, 1.07, 2.24], ["O", 2.42, -1.53, -0.17], ["Hf", 0.84, -2.65, 0.84], ["Hf", -1.65, 2.1, -1.32], ["O", -2.71, -1.5, -0.11], ["Hf", 3.03, -0.07, 1.28], ["O", 0.07, 3.16, -1.04], ["O", -3.22, 0.99, -0.32]]}, "notes": {"on all the methods": ["These values are for this defect alone, spread at random, with no clusters or precipitates. The higher concentrations may be far more than the crystal can dissolve.", "A charged defect comes with free carriers or with other defects that balance its charge, and their own scattering is left out, as is any heat that carriers conduct. For a shallow dopant, the free carriers can scatter more than the dopant does.", "The charge's pull on the ions is included only within the supercell. In 16 tests in r²SCAN, carrying it on to 11 Å by Coulomb's law typically raised the added resistivity by about 10% (from −4 to +21%), so it's probably a little low here, unless other charges screen that pull. The rates at the lowest frequencies typically rose by half, and at most nearly threefold, while some others fell. In 56 more tests it moved the lowest resonance by over 10% in about a tenth, and at most by a factor of two.", "Spin–orbit coupling is left out.", "In r²SCAN, the added resistivity at 1e20 per cm³ changes by 0.73% without the finest mesh of wavevectors, by relaxation times, and by under 0.1% if the second neighbours' own force constants come from the strain alone.", "One of the pure crystal's shear moduli can be found from its long waves in two ways, which elasticity requires to agree. As speeds of sound, they differ by 9% in r²SCAN, probably from errors in the supercell's most distant force constants. ", "The fit of r²SCAN's third-order constants leaves 9.4% of the cubic forces unexplained, against 3 to 6% in most of our crystals, so the pure crystal's scattering is less sure.", "The pure crystal's own force constants and scattering rates were calculated once beforehand, in 731 core-hours, which the runs below leave out.", "VASP prints its BRMIX warning once in a charged cell's first, rough run, since that starts from neutral atoms' density. That one is harmless."], "on HSE06": ["The guest is held so loosely that it would move by 0.19 Å (root mean square) along its softest direction at 300 K, against 0.09 Å in the pure crystal. Harmonic force constants describe that poorly, so these values are rough."]}, "run_times": ["r²SCAN relaxation in VASP (73 atoms): 768 s on 16 vCPUs (AMD EPYC).", "r²SCAN force constants in VASP, 4 runs (73 atoms): 905 to 2,096 s each on 16 vCPUs (AMD EPYC, Intel Xeon).", "the change in the force constants, and the supercell's stability, 4 runs: 1 to 3 s each on 4 vCPUs (AMD EPYC, Intel Xeon).", "r²SCAN relaxation in VASP (145 atoms): 1,293 s on 32 vCPUs (AMD EPYC).", "r²SCAN force constants in VASP, 4 runs (145 atoms): 2,618 to 3,434 s each on 32 vCPUs (AMD EPYC).", "the T-matrix, and the Boltzmann equation in phono3py, 3 runs: 217 to 274 s each on 16 vCPUs (AMD EPYC).", "the scattering's phase shifts, for any resonances, 3 runs: 72 to 79 s each on 16 vCPUs (AMD EPYC).", "HSE06 relaxation in VASP (73 atoms): 936 s on 16 vCPUs (Intel Xeon).", "HSE06 force constants in VASP, 8 runs (73 atoms): 1,607 to 2,782 s each on 16 vCPUs (AMD EPYC, Intel Xeon).", "PBEsol relaxation in VASP (73 atoms): 158 s on 16 vCPUs (AMD EPYC).", "PBEsol force constants in VASP (73 atoms): 1,737 s on 16 vCPUs (AMD EPYC)."]}